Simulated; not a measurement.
{"formula": "Co2Sn5", "space_group": "C2/c", "property": "Mössbauer parameters", "of": {"nucleus": "119Sn"}, "method": {"name": "r²SCAN", "program": "dft", "known_error": "In our tests its isomer shifts missed 27 measured ones by 0.12 mm/s on average, and its splittings were typically a quarter off, and too large for tin(II)."}, "notes": ["The parameters are for atoms at rest. Velocities are for the γ ray of 23.87 keV. The splitting has the sign of eQVzz, for the excited level's tabulated quadrupole moment Q of −132 mb (Stone, IAEA, INDC(NDS)-0833, 2021). A site's number counts its element's sites in the structure's order.", "The isomer shift is against CaSnO₃ or SnO₂, from the density at the nucleus by a straight line that is fitted to the measured shifts of 27 sites. How well it ranks similar crystals hasn't been tested.", "Spin–orbit coupling is left out, which can move the gradients at and beside Sn. In our tests it moved some heavy elements' by next to nothing, and Bi's in Bi₂Se₃ by over half.", "Where the asymmetry is near 1, the signs and Vzz's axis say little.", "The remaining notes are on the crystal's structure and ground state.", "r²SCAN puts the magnetic metals Cr, Fe and Co too low in energy beside many of their compounds, so one that has been made can seem unstable, most of all where that element is among its competing phases. r²SCAN puts grey tin, the reference for Sn, about 0.1 eV per atom too far below white tin, the metal (against the real difference in Mehl et al., arXiv:2010.07168). So a metal's formation energy can be about 0.1 eV too high for each Sn atom, as our fit to measured intermetallics also finds, with a wide scatter. That changes its energy above the hull only where elemental Sn is a competing phase."], "structure": {"cell": {"a": 13.711, "b": 6.498, "c": 6.428, "beta": 102.79}, "sites": [["Co", "8f", 0.111, 0.2328, 0.0988], ["Sn", "4e", 0, 0.94, 0.25], ["Sn", "8f", 0.0894, 0.3923, 0.4528], ["Sn", "8f", 0.2124, 0.1087, 0.7913]], "relaxed_in": "r²SCAN", "starting_structure": "a calculated one from the Alexandria database"}, "values": {"sites": {"Sn1": {"isomer_shift_mm_per_s": 1.93, "quadrupole_splitting_mm_per_s": 0.67, "Vzz_1e21_V_per_m2": -7.62, "asymmetry": 0.63, "Vzz_axis": "at 25° to its shortest bond (to Co)"}, "Sn2": {"isomer_shift_mm_per_s": 2.2, "quadrupole_splitting_mm_per_s": 1.27, "Vzz_1e21_V_per_m2": -15.2, "asymmetry": 0.23, "Vzz_axis": "at 31° to its shortest bond (to Co)"}, "Sn3": {"isomer_shift_mm_per_s": 2.15, "quadrupole_splitting_mm_per_s": 1.17, "Vzz_1e21_V_per_m2": -12.7, "asymmetry": 0.84, "Vzz_axis": "towards a neighbouring Co"}}, "mean_isomer_shift_mm_per_s": 2.13}, "ground_state": {"method": "r²SCAN", "program": "dft", "energy_above_hull_meV_per_atom": 179, "magnetic_order": "none"}, "notes_on_the_results": {"notes": ["By Löwdin's projections, Sn1's valence shell holds 1.43 s and 2.62 p electrons, of which the p orbital along the axis of Vzz holds 0.92 electrons, and the two across it 0.85 each on average; Sn2's valence shell holds 1.52 s and 2.55 p electrons, of which the p orbital along the axis of Vzz holds 0.94 electrons, and the two across it 0.80 each on average; Sn3's valence shell holds 1.50 s and 2.58 p electrons, of which the p orbital along the axis of Vzz holds 0.94 electrons, and the two across it 0.82 each on average. These counts move charge from anions to cations, so they compare only between sites with like neighbours, and to about 0.03 electron. In our tests an imbalance of under 0.2 electron followed the gradient poorly. In a few test crystals an s electron was worth about +3.6 mm/s of shift, and a p electron −0.4."]}, "run_times": {"this_property": ["r²SCAN single point with electric field gradients, 2 runs (14 atoms): 18 s (360 k-points) and 35 s (720 k-points) on 16 vCPUs (AMD EPYC).", "r²SCAN single point (14 atoms, 360 k-points): 30 s on 16 vCPUs (AMD EPYC).", "Together these used 22 vCPU-minutes."]}}